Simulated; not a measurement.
{"formula": "Mg3Fe2O5", "space_group": "P-1", "property": "band gap", "method": {"name": "HSE06, without phonons or spin–orbit coupling", "program": "dft", "known_error": "In our tests on 44 magnetic insulators of 3d metals, HSE06 missed the measured gap, mostly an edge of absorption, by 0.7 eV on average, and was usually too wide."}, "notes": ["Whether the gap is direct is judged in the zone of the magnetic cell, which is twice as large as the crystal's primitive cell and folds its bands.", "Excitations within a partly filled d shell can absorb light far below this gap.", "The remaining notes are on the crystal's structure and ground state.", "The crystal's structure is within 0.1 Å of space group C2/m.", "r²SCAN+U can choose the wrong magnetic order, or give one to a crystal that really has none."], "caution": "The crystal's structure or ground state is in some doubt; see the notes after the results.", "structure": {"cell": {"a": 4.204, "b": 5.233, "c": 5.254, "alpha": 80.08, "beta": 65.77, "gamma": 66.64}, "sites": [["Mg", "1a", 0, 0, 0], ["Mg", "2i", 0.2025, 0.3952, 0.1967], ["Fe", "2i", 0.4016, 0.7956, 0.4025], ["O", "1d", 0.5, 0, 0], ["O", "2i", 0.0914, 0.2129, 0.6031], ["O", "2i", 0.2897, 0.6112, 0.8141]], "relaxed_in": "r²SCAN+U (U = 2.5 eV on Fe)", "starting_structure": "a calculated one from the Materials Project"}, "values": {"band_gap_eV": 3.02, "gap_type": "indirect, but nearly direct", "least_direct_gap_eV": 3.04, "sizes_of_the_largest_moments_within_atomic_spheres_μB": {"Fe": 3.44}}, "ground_state": {"method": "r²SCAN+U", "program": "dft", "energy_above_hull_meV_per_atom": 16, "band_gap_eV": 2.62, "magnetic_order": "antiferromagnetic"}, "notes_on_the_results": {"notes": ["The remaining notes are on the crystal's structure and ground state.", "Learned potentials relaxed some other structures of this formula and put them higher, and DFT didn't calculate them, so one may still be lower.", "The lowest calculated mixture of competing phases rests on the fitted energy of Fe, with which that metal's compounds are usually off by 0.1 eV for each of its atoms, and seldom by over 0.3. Alloys and other metal-rich compounds of Fe are left out in r²SCAN+U, and one of them might lower the mixture."]}, "run_times": {"this_property": ["HSE06 single point with band energies, 2 runs (20 atoms, 45 k-points, bands at 9 k-points, spin-polarised): 53 to 65 s each on 16 vCPUs (AMD EPYC).", "PBEsol+U single point, 2 runs (20 atoms, 18 k-points, spin-polarised): 8 to 10 s each on 4 vCPUs (AMD EPYC).", "PBEsol+U search for the lowest filling of the orbitals (20 atoms, 18 k-points, spin-polarised, light settings): 73 s on 4 vCPUs (AMD EPYC).", "Together these used 38 vCPU-minutes."]}}